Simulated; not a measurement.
{"material": "amorphous SiO₂/largely crystalline HfO₂ with an oxide layer of 75% Gd and 25% Lu", "family": "dipole layers between amorphous silica and largely crystalline hafnia", "design": {"dopant": "Gd", "codopant": "Lu", "share": 25}, "added_cations_1e14_per_cm2": {"Gd": 5.44, "Lu": 1.81}, "method": "Learned potentials made this structure. NEP89 quenched the two films, and PET-MAD relaxed them, and then, with every mass set to 25 u, melted the middle of the stack at 5000 K, held it at 3200 K for 4.5 ps, cooled it to 1400 K in 9 ps and then to 100 K, and relaxed it. r²SCAN in VASP at 420 eV (PAW, Γ point, dipole correction) then relaxed it for up to 12 steps, towards 0.12 eV/Å. Atoms tagged 0 stayed where the potentials put them, and those tagged 2 moved as one body. A threshold shift is the vacuum step of a blank, which is the same stack with a layer of HfO₂, less this stack's. The learned potential is poor for open 4f shells, so it melted Y in place of Gd, and only the DFT relaxation tells the two apart. There Gd is trivalent, with its 4f electrons held in the core, so their levels are left out of the gap. Our DFT code has no PAW file of Eu, Gd or Yb with 4f in the core, so VASP calculated these cells. The undoped ones are our DFT code's.", "check_against_measurements": "This method missed its check: for six elements, differences between mean shifts were 0.32 V off, where 0.25 was allowed and predicting no change gives 0.44. That supports a large change's direction, and not its size. The other quantities are unchecked. Measured with Gd alone, in other stacks: about −0.35 V from a cap of unknown dose, though +0.11 V without the gate's silicon overlayer (Caraveo-Frescas et al., Applied Physics Letters, 2012). No measured shift was compared for Lu.", "limits": "There is no silicon channel, gate metal or fixed charge, and the layer was put at the interface by hand. The potentials have no explicit long-range electrostatics. PET-MAD's energies favour large dipoles more than r²SCAN's do, so it probably exaggerates differences between layers. The slab's free faces can set its gap. The melt's height is fixed by an assumed volume for each oxide, which the added thickness mostly repeats.", "note": "This is one small glass. Its step scatters from glass to glass by 0.6 to 1.2 V, depending on the layer, so only the mean of many is a prediction. A state's shares are of its weight inside VASP's PAW spheres, and another division would give other shares.", "zero_of_the_shifts": "The blank only adds HfO₂ to HfO₂, which should shift nothing, yet its vacuum step lies 0.26 ± 0.05 V from that of the stack with no layer, for an unknown cause. So the zero of these shifts is unsure by about that much, and those from the blank were mostly more negative than the measured ones.", "threshold_shift_of_all_cells_V": {"mean": -0.464, "standard_error": 0.085, "cells": 128, "mean_from_the_stack_with_no_layer": -0.2}, "r2SCAN": {"vacuum_step_hafnia_less_silica_eV": 0.106, "slab_gap_eV": 3.964, "highest_filled_state_shares": {"O": 0.91, "Si": 0.0, "Hf": 0.09, "Gd": 0.0, "Lu": 0.0}, "lowest_empty_state_shares": {"O": 0.24, "Si": 0.06, "Hf": 0.13, "Gd": 0.52, "Lu": 0.04}, "threshold_shift_V": -1.883, "largest_force_left_eV_per_angstrom": 0.259, "dopants": {"Gd": {"effective_coordination_number": 5.86, "oxygen_bond_angstrom": 2.337, "share_of_its_oxygens_on_Si": 0.5, "share_of_its_oxygens_on_Hf": 0.63}, "Lu": {"effective_coordination_number": 5.49, "oxygen_bond_angstrom": 2.234, "share_of_its_oxygens_on_Si": 0.85, "share_of_its_oxygens_on_Hf": 0.31}}, "Si_O_Si_bridges": 37, "oxygens_on_one_Si": 22, "O_O_bonds": 0}, "structure_from_the_learned_potentials": {"cell_angstrom": [10.5, 10.5, 30.0], "elements": "O O Si O Si Si Si O O O O Si O O O O O O O Si O Si O Si O Si Si O O Si O Si O O O O O Si O O Si O Si Si O O Si O O O O Si Si O O O Si O Si O O O O O O O O Si O Si Si O O O O O Hf O O Hf Hf Hf O O Hf O O O O O Hf O O Hf Hf Hf Hf O O O O O Hf O Hf O O O Hf O O O O O O O Hf Hf Hf Hf Hf O Hf Hf O O O O O O Hf O O Hf O O O Hf O O Hf O O O Gd O O O O O O O Gd Lu O Gd O Lu Gd O Gd O O Gd", "tags": "10101110010010010110101010010010010000111011101000000100111001110110001011212111111121122221121212111121122121122222111111212111111121111221111111111111111111111111", "positions_angstrom": [[3.633, 1.181, 10.147], [4.858, 1.587, 7.842], [5.291, 7.253, 9.578], [4.294, 5.002, 6.92], [1.963, 4.554, 12.859], [4.441, 5.619, 12.171], [6.335, 0.26, 14.2], [9.667, 4.363, 6.325], [8.791, 8.791, 8.468], [4.328, 5.395, 15.779], [9.619, 6.216, 7.988], [8.195, 3.984, 6.946], [5.065, 6.691, 11.106], [8.882, 0.385, 5.374], [7.023, 5.058, 6.589], [0.427, 4.41, 12.347], [2.601, 3.229, 6.109], [0.983, 2.459, 15.168], [6.933, 2.253, 10.365], [2.325, 1.642, 6.21], [1.12, 9.709, 15.754], [7.65, 1.052, 6.219], [8.866, 2.698, 13.122], [9.894, 7.629, 8.724], [6.798, 0.122, 12.614], [5.708, 5.776, 7.177], [1.197, 8.036, 6.449], [0.37, 9.268, 11.888], [0.794, 8.129, 8.046], [0.125, 5.529, 6.894], [6.078, 8.617, 9.932], [8.999, 10.402, 8.474], [2.305, 1.253, 7.813], [3.19, 1.102, 19.69], [0.942, 1.291, 5.467], [7.701, 0.554, 7.771], [5.988, 5.991, 8.765], [3.509, 1.893, 8.72], [6.244, 1.836, 14.533], [8.298, 8.694, 12.054], [4.545, 5.002, 17.386], [0.524, 9.231, 5.596], [9.145, 6.52, 14.332], [1.677, 1.882, 13.838], [4.402, 6.699, 13.472], [8.339, 3.732, 8.542], [3.444, 6.326, 14.798], [3.242, 3.494, 8.729], [4.696, 9.592, 7.286], [5.389, 7.23, 6.516], [7.774, 2.646, 6.166], [4.857, 0.524, 6.584], [4.173, 8.086, 7.193], [8.296, 4.422, 11.3], [3.883, 7.493, 8.687], [3.593, 0.827, 5.601], [9.603, 3.58, 11.974], [2.175, 5.463, 14.206], [9.759, 8.052, 11.784], [1.544, 5.079, 7.554], [6.196, 0.616, 5.686], [9.66, 2.63, 10.622], [5.333, 4.384, 12.505], [9.992, 7.349, 10.322], [0.556, 6.672, 5.828], [8.954, 0.27, 10.007], [2.911, 5.272, 11.747], [10.387, 0.167, 5.954], [2.803, 8.039, 6.332], [2.924, 4.26, 7.324], [8.159, 3.23, 10.072], [10.269, 0.291, 7.564], [7.662, 6.292, 20.144], [8.568, 1.191, 21.843], [6.16, 4.534, 22.803], [7.594, 2.722, 20.038], [1.885, 6.281, 23.78], [0.579, 8.302, 20.56], [4.259, 9.55, 17.196], [7.483, 5.602, 16.474], [8.766, 4.553, 19.751], [3.13, 9.807, 15.508], [3.911, 6.251, 18.198], [8.485, 7.921, 21.907], [9.57, 1.032, 23.557], [8.586, 0.422, 17.769], [2.728, 0.583, 13.862], [6.158, 1.034, 22.81], [8.356, 2.782, 23.904], [3.214, 8.032, 23.741], [7.048, 6.287, 22.184], [0.501, 0.636, 19.422], [3.59, 8.25, 19.911], [1.885, 9.778, 23.783], [4.188, 8.027, 21.932], [7.048, 2.783, 22.185], [1.594, 2.708, 19.915], [8.354, 6.276, 23.9], [9.3, 8.167, 18.002], [0.72, 1.343, 12.62], [6.586, 9.009, 18.638], [10.237, 5.944, 19.872], [9.572, 4.532, 23.545], [1.678, 8.542, 18.212], [0.208, 4.137, 16.615], [3.21, 1.03, 23.731], [0.133, 2.774, 22.841], [10.13, 3.005, 20.014], [7.048, 9.784, 22.188], [8.512, 4.508, 21.822], [2.678, 6.373, 21.9], [8.353, 9.778, 23.91], [0.132, 6.28, 22.844], [0.132, 9.778, 22.853], [6.157, 8.034, 22.812], [0.845, 4.527, 24.617], [4.058, 4.578, 21.842], [4.153, 1.039, 21.923], [4.924, 8.09, 18.255], [8.901, 1.112, 19.773], [4.129, 1.619, 17.92], [2.68, 4.381, 20.169], [9.57, 8.032, 23.553], [9.21, 7.766, 19.999], [3.212, 4.534, 23.729], [8.253, 9.794, 20.383], [1.313, 2.893, 17.921], [2.658, 9.824, 21.865], [7.649, 5.871, 14.174], [2.859, 1.02, 16.57], [7.522, 1.842, 16.362], [5.164, 9.819, 21.341], [0.844, 1.032, 24.626], [7.766, 9.005, 17.06], [2.859, 7.693, 15.411], [10.007, 5.388, 15.144], [6.457, 7.425, 16.699], [1.884, 2.779, 23.778], [0.844, 8.027, 24.625], [5.03, 2.801, 21.348], [1.854, 9.605, 19.866], [5.102, 6.267, 21.308], [6.119, 4.997, 17.742], [2.512, 2.527, 21.876], [0.534, 0.991, 16.963], [8.972, 7.677, 15.487], [7.22, 3.78, 15.693], [6.034, 1.53, 17.572], [4.359, 9.643, 11.676], [2.556, 3.087, 13.156], [5.153, 9.653, 14.369], [9.408, 2.515, 16.656], [5.786, 0.354, 10.349], [6.997, 3.769, 13.574], [9.958, 6.958, 12.999], [9.19, 0.474, 12.063], [7.51, 10.402, 15.363], [5.893, 8.47, 12.447], [0.608, 7.668, 16.554], [3.964, 3.542, 17.688], [1.926, 6.392, 19.517], [1.18, 5.706, 17.401], [8.955, 4.915, 17.668], [2.354, 10.43, 11.724]]}, "structure_after_r2SCAN": {"cell_angstrom": [10.5, 10.5, 30.0], "elements": "O O Si O Si Si Si O O O O Si O O O O O O O Si O Si O Si O Si Si O O Si O Si O O O O O Si O O Si O Si Si O O Si O O O O Si Si O O O Si O Si O O O O O O O O Si O Si Si O O O O O Hf O O Hf Hf Hf O O Hf O O O O O Hf O O Hf Hf Hf Hf O O O O O Hf O Hf O O O Hf O O O O O O O Hf Hf Hf Hf Hf O Hf Hf O O O O O O Hf O O Hf O O O Hf O O Hf O O O Gd O O O O O O O Gd Lu O Gd O Lu Gd O Gd O O Gd", "tags": "10101110010010010110101010010010010000111011101000000100111001110110001011212111111121122221121212111121122121122222111111212111111121111221111111111111111111111111", "positions_angstrom": [[3.664, 1.173, 10.132], [4.858, 1.587, 7.842], [5.339, 7.299, 9.534], [4.294, 5.002, 6.92], [2.055, 4.662, 12.768], [4.536, 5.675, 12.088], [6.44, 0.326, 14.037], [9.667, 4.363, 6.325], [8.791, 8.791, 8.468], [4.451, 5.286, 15.633], [9.619, 6.216, 7.988], [8.195, 3.984, 6.946], [5.181, 6.774, 11.074], [8.882, 0.385, 5.374], [7.023, 5.058, 6.589], [0.526, 4.472, 12.258], [2.601, 3.229, 6.109], [1.152, 2.544, 15.002], [6.968, 2.322, 10.416], [2.325, 1.642, 6.21], [1.292, 9.784, 15.291], [7.65, 1.052, 6.219], [8.986, 2.742, 13.101], [9.894, 7.629, 8.724], [6.868, 0.128, 12.46], [5.708, 5.776, 7.177], [1.197, 8.036, 6.449], [0.359, 9.302, 11.794], [0.794, 8.129, 8.046], [0.125, 5.529, 6.894], [6.154, 8.655, 9.755], [8.999, 10.402, 8.474], [2.305, 1.253, 7.813], [3.403, 1.104, 19.438], [0.942, 1.291, 5.467], [7.701, 0.554, 7.771], [5.988, 5.991, 8.765], [3.509, 1.893, 8.72], [6.342, 1.9, 14.347], [8.301, 8.604, 12.028], [4.725, 4.942, 17.249], [0.524, 9.231, 5.596], [9.215, 6.596, 14.186], [1.868, 1.954, 13.686], [4.545, 6.71, 13.413], [8.339, 3.732, 8.542], [3.603, 6.333, 14.744], [3.242, 3.494, 8.729], [4.696, 9.592, 7.286], [5.389, 7.23, 6.516], [7.774, 2.646, 6.166], [4.857, 0.524, 6.584], [4.173, 8.086, 7.193], [8.376, 4.457, 11.3], [3.883, 7.493, 8.687], [3.593, 0.827, 5.601], [9.712, 3.614, 11.94], [2.264, 5.573, 14.124], [9.792, 8.055, 11.728], [1.544, 5.079, 7.554], [6.196, 0.616, 5.686], [9.718, 2.664, 10.583], [5.404, 4.409, 12.363], [10.021, 7.321, 10.293], [0.556, 6.672, 5.828], [8.927, 0.3, 9.996], [2.987, 5.413, 11.66], [10.387, 0.167, 5.954], [2.803, 8.039, 6.332], [2.924, 4.26, 7.324], [8.201, 3.261, 10.081], [10.269, 0.291, 7.564], [7.861, 6.32, 19.877], [8.774, 1.227, 21.558], [6.368, 4.574, 22.504], [7.812, 2.759, 19.777], [2.093, 6.321, 23.48], [0.805, 8.354, 20.114], [4.545, 9.741, 17.012], [7.646, 5.59, 16.309], [8.977, 4.58, 19.518], [3.294, 9.886, 15.345], [4.11, 6.256, 17.982], [8.698, 7.97, 21.613], [9.778, 1.072, 23.258], [8.809, 0.39, 17.501], [2.963, 0.691, 13.684], [6.366, 1.074, 22.511], [8.564, 2.822, 23.605], [3.422, 8.072, 23.442], [7.256, 6.326, 21.885], [0.696, 0.748, 19.262], [3.74, 8.293, 19.581], [2.093, 9.818, 23.484], [4.395, 8.074, 21.64], [7.256, 2.823, 21.886], [1.798, 2.74, 19.672], [8.562, 6.316, 23.601], [9.482, 8.161, 17.73], [0.867, 1.389, 12.512], [6.779, 8.938, 18.413], [10.415, 5.982, 19.638], [9.78, 4.572, 23.245], [1.862, 9.068, 17.715], [0.388, 4.172, 16.441], [3.418, 1.07, 23.431], [0.341, 2.814, 22.542], [10.353, 3.088, 19.79], [7.256, 9.824, 21.889], [8.695, 4.547, 21.556], [2.904, 6.422, 21.625], [8.562, 9.818, 23.611], [0.34, 6.32, 22.545], [0.34, 9.818, 22.554], [6.366, 8.074, 22.512], [1.053, 4.567, 24.318], [4.292, 4.622, 21.57], [4.368, 1.077, 21.643], [5.112, 8.122, 17.947], [9.116, 1.156, 19.52], [4.392, 1.508, 17.696], [2.885, 4.409, 19.941], [9.778, 8.072, 23.254], [9.4, 7.779, 19.719], [3.42, 4.574, 23.43], [8.441, 9.847, 20.099], [1.491, 2.975, 17.694], [2.873, 9.855, 21.578], [7.724, 5.947, 14.009], [3.037, 1.1, 16.343], [7.746, 1.874, 16.142], [5.371, 9.856, 21.042], [1.053, 1.072, 24.327], [7.953, 9.022, 16.819], [3.149, 7.736, 15.383], [10.037, 5.484, 15.052], [6.605, 7.439, 16.437], [2.092, 2.819, 23.478], [1.052, 8.066, 24.326], [5.241, 2.84, 21.07], [2.096, 9.709, 19.564], [5.31, 6.316, 21.02], [6.309, 4.996, 17.578], [2.725, 2.536, 21.594], [0.728, 0.956, 16.79], [9.083, 7.859, 15.223], [7.401, 3.808, 15.497], [6.312, 1.554, 17.375], [4.448, 9.553, 11.603], [2.684, 3.205, 13.013], [5.274, 9.704, 14.251], [9.591, 2.545, 16.506], [5.878, 0.356, 10.313], [7.082, 3.822, 13.412], [10.114, 6.959, 12.893], [9.274, 0.504, 12.071], [7.667, 10.464, 15.125], [6.007, 8.466, 12.442], [0.776, 7.759, 16.266], [4.206, 3.464, 17.594], [2.125, 6.387, 19.326], [1.361, 5.794, 17.156], [9.131, 4.925, 17.478], [2.436, 10.376, 11.627]]}, "run_times": ["melt and quench of 2 cells with the learned potential PET-MAD, 64 runs (164 atoms): 1,991 to 5,593 s each on 4 vCPUs (AMD EPYC, Intel Xeon).", "r²SCAN relaxation in VASP, 128 runs (164 atoms): 2,190 to 6,919 s each on 16 vCPUs (AMD EPYC, Intel Xeon).", "a step, with no result as it stopped with an error, 8 runs: 3,705 to 4,633 s each on 16 vCPUs (AMD EPYC, Intel Xeon)."]}